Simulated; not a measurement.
{"formula": "Ti4Nb2In2C", "space_group": "I4/mmm", "property": "electric field gradients and quadrupole couplings", "method": {"name": "r²SCAN", "program": "dft", "known_error": "In our tests on 74 crystals, 83 quadrupole couplings of various elements lay typically 10% from the measured ones, and within 25% four times in five, though small ones can be far off."}, "notes": ["The gradients are for atoms at rest. Vzz is the tensor's principal value of largest size. A coupling is the size of eQVzz/h, for the isotope's tabulated quadrupole moment Q (Stone, IAEA, INDC(NDS)-0833, 2021).", "Spin–orbit coupling is left out, which can move the gradients at and beside In. In our tests it moved some heavy elements' by next to nothing, and Bi's in Bi₂Se₃ by over half."], "caution": "Some of these results are doubtful; see the notes after them.", "values": {"sites": {"Ti": {"Vzz_1e21_V_per_m2": -8.3, "asymmetry": 0.04, "isotope": "49Ti", "quadrupole_coupling_size_MHz": 49.6, "highest_NQR_line_MHz": 10.6}, "Nb": {"Vzz_1e21_V_per_m2": -16.9, "asymmetry": 0.0, "isotope": "93Nb", "quadrupole_coupling_size_MHz": 131, "highest_NQR_line_MHz": 21.8}, "In": {"Vzz_1e21_V_per_m2": 0.81, "asymmetry": 0.0, "Vzz_axis": "along c", "isotope": "115In", "quadrupole_coupling_size_MHz": 15.2, "highest_NQR_line_MHz": 2.53}, "C": {"Vzz_1e21_V_per_m2": -0.79, "asymmetry": 0.0}}}, "structure": {"cell": {"a": 6.219, "c": 7.737}, "sites": [["Ti", "8h", 0.2456, 0.2456, 0], ["Nb", "4e", 0, 0, 0.2783], ["In", "4d", 0, 0.5, 0.25], ["C", "2a", 0, 0, 0]], "relaxed_in": "r²SCAN", "starting_structure": "a calculated one from the Alexandria database"}, "ground_state": {"method": "r²SCAN", "program": "dft", "energy_above_hull_meV_per_atom": 75, "magnetic_order": "none"}, "notes_on_the_results": {"notes": ["By Löwdin's projections, In's p orbital along the axis of Vzz holds 0.90 electrons, and the two across it 0.93 each on average. These counts move charge from anions to cations, so they compare only between sites with like neighbours, and to about 0.03 electron. In our tests an imbalance of under 0.2 electron followed the gradient poorly.", "At Ti, Nb and C, a coarser mesh of k-points may change the gradient by up to a quarter, or by 0.04 × 10²¹ V/m² where it is small."]}, "run_times": {"this_property": ["r²SCAN single point with electric field gradients (9 atoms, 14×14×14 k-mesh): 8 s on 16 vCPUs (AMD EPYC).", "r²SCAN single point with electric field gradients (9 atoms, 11×11×11 k-mesh): 33 s on 4 vCPUs (Intel Xeon).", "r²SCAN single point (9 atoms, 576 k-points): 22 s on 4 vCPUs (Intel Xeon).", "Together these used 5.8 vCPU-minutes."]}}